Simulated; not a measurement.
{"formula": "SeS2", "space_group": "C2", "property": "relaxed structure and formation energy", "method": {"name": "r²SCAN+rVV10", "program": "dft", "known_error": "On crystals of molecules or chains in our tests, it missed measured formation enthalpies by 0.07 eV per atom and volumes by 3% on average. Its competing phases and elements may have used one too. Put on one zero, their energies agreed within 0.13 meV per atom in nine of ten, but about one magnetic run in fifty ended in another state."}, "notes": ["The hull is built from a list of measured and predicted phases of these elements, in the same method. Most of those were relaxed by a learned potential and then loosely by DFT, which in a few left the potential's cell as it was.", "The formation energy is relative to trigonal Se and orthorhombic S₈.", "The gap in r²SCAN+rVV10 is typically 20 to 30% too narrow, by our tests."], "values": {"formation_energy_eV_per_atom": 0.065, "energy_above_hull_meV_per_atom": 65, "cohesive_energy_eV_per_atom": 2.89, "band_gap_eV": 1.47, "gap_is_direct": false, "least_direct_gap_eV": 1.63, "density_g_per_cm3": 2.93, "volume_Å3_per_atom": 26.99, "magnetic_order": "none", "dimensions_of_bonding": 1, "is_polar": true, "nearest_neighbours_Å": {"S–S": 2.05, "Se–S": 2.21}, "neighbours": {"Se": "2 S at 2.21 Å (102° apart)", "S": "1 S at 2.05 Å and 1 Se at 2.21 Å (S–S–Se 105°)"}, "lowest_mixture_of_other_formulas": [{"formula": "S", "share_of_atoms": 0.667}, {"formula": "Se", "share_of_atoms": 0.333}], "energy_above_that_mixture_meV_per_atom": 65}, "structure": {"cell": {"a": 5.325, "b": 7.829, "c": 4.545, "beta": 121.3}, "sites": [["Se", "2a", 0, 0, 0], ["S", "4c", 0.1609, 0.8219, 0.4402]], "relaxed_in": "r²SCAN+rVV10", "before_relaxation": {"source": "a calculated one from the Alexandria database", "space_group": "C2", "cell": {"a": 6.495, "b": 8.735, "c": 4.605, "beta": 125.7}, "sites": [["Se", "2a", 0, 0, 0], ["S", "4c", 0.138, 0.8394, 0.457]]}}, "notes_on_the_results": {"notes": ["DFT reaches this structure both by itself and after a learned potential has taken the relaxation's first steps. No distortion of lower symmetry was looked for, except any that an order of spins or orbitals brings, so the crystal may be unstable against one.", "The strongest bonds, judged by their lengths, form chains, and the shortest contact between those is S–S at 3.36 Å.", "Another structure of this formula, one from Alexandria in space group P1, lies 19 meV per atom below the crystal. That structure has a formation energy of 0.045 eV per atom and 27.3 Å³ per atom, and is listed with 6 atoms in its primitive cell. On its own mesh of k-points, that structure's gap is 1.7 eV in r²SCAN+rVV10.", "No moments survive from a start with parallel spins.", "The band gap is indirect, from a point near k = (0.43, 0, 0.31) to the zone-boundary point k = (0.5, 0.5, −0.5). The least direct gap lies at a point near k = (0.38, 0.01, −0.63). Here k is in the reciprocal axes of the conventional cell."]}, "run_times": {"relaxation_and_ground_state": ["The learned potential PET-MAD, first guess at the structure, which DFT may not use (3 atoms): 12 s on 4 vCPUs (AMD EPYC).", "r²SCAN+rVV10 single point, 2 runs (3 atoms, spin-polarised): 8 s (90 k-points) and 9 s (96 k-points) on 4 vCPUs (AMD EPYC).", "r²SCAN+rVV10 relaxation, 5 runs (3 atoms): from 10 s (80 k-points, 6 steps) to 18 s (105 k-points, 10 steps) on 4 vCPUs (AMD EPYC), summing to 68 s.", "r²SCAN+rVV10 relaxation (3 atoms, 8×8×8 k-mesh, 7 steps): 13 s on 16 vCPUs (AMD EPYC).", "r²SCAN+rVV10 single point with band energies, 4 runs (3 atoms, 105 k-points): from 6 s (bands at 17 k-points) to 13 s (bands at 242 k-points) on 4 vCPUs (AMD EPYC), summing to 36 s.", "Together these used 12 vCPU-minutes."]}}